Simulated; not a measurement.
{"formula": "CsRbHCl", "space_group": "R3m", "property": "effective masses", "method": {"name": "r²SCAN+rVV10 without spin–orbit coupling or phonons, as the bare bands' conductivity masses, averaged over each edge's carriers at 300 K", "program": "The DFT code and BoltzTraP2 26.3.1", "known_error": "We have no test on bands as narrow as its holes', whose masses depend strongly on the functional, and whose real carriers often hop as small polarons, while in our tests the electrons' masses of 12 semiconductors were 8% off HSE06's."}, "notes": ["A carrier's mass is the harmonic mean over directions.", "The distance to the next band is the least at one k-point, among the states within 0.1 eV of the edge.", "Coordinates of k are in the reciprocal axes of the conventional cell.", "The remaining notes are on the crystal's structure and ground state.", "The gap in r²SCAN+rVV10 is typically 20 to 30% too narrow, by our tests."], "values": {"electron_mass_mₑ": 0.54, "electron_masses_by_direction_mₑ": {"in the ab plane": 0.52, "along c": 0.57}, "electron_density_of_states_mass_mₑ": 0.52, "effective_density_of_conduction_states_at_300_K_per_cm3": 9.5e+18, "conduction_bottom_at": "zone-boundary point k = (0, 0, 1.5)", "distance_to_the_next_conduction_band_eV": 1.51, "hole_mass_mₑ": 10, "hole_masses_by_direction_mₑ": {"in the ab plane": 7.3, "along c": 44}, "hole_density_of_states_mass_mₑ": 19, "effective_density_of_valence_states_at_300_K_per_cm3": 2.1e+21, "valence_top_at": "near k = (0.3, 0.3, 1.4)", "distance_to_the_next_valence_band_eV": 2.1}, "structure": {"cell": {"a": 4.533, "c": 22.619}, "sites": [["Cs", "3a", 0, 0, 0], ["Rb", "3a", 0, 0, 0.4842], ["H", "3a", 0, 0, 0.7467], ["Cl", "3a", 0, 0, 0.2364]], "relaxed_in": "r²SCAN+rVV10", "starting_structure": "a calculated one from the Alexandria database"}, "ground_state": {"method": "r²SCAN+rVV10", "program": "dft", "energy_above_hull_meV_per_atom": 35, "magnetic_order": "none"}, "run_times": {"this_property": ["r²SCAN+rVV10 single point with band energies, 4 runs (4 atoms, 64 k-points): from 5 s (bands at 1 k-point) to 19 s (bands at 255 k-points) on 4 vCPUs (Intel Xeon), summing to 41 s.", "r²SCAN+rVV10 single point with band energies, 2 runs (4 atoms, 64 k-points, bands at 320 k-points): 6 to 9 s each on 16 vCPUs.", "BoltzTraP2, band interpolation and Boltzmann transport (4 atoms, 2 bands, 341 irreducible k-points): 4 s on 4 vCPUs (AMD EPYC).", "Together these used 7.0 vCPU-minutes."]}}